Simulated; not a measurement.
{"formula": "Hf6Sn2Si", "space_group": "P-62m", "property": "electric field gradients and quadrupole couplings", "method": {"name": "r²SCAN", "program": "dft", "known_error": "In our tests on 74 crystals, 83 quadrupole couplings of various elements lay typically 10% from the measured ones, and within 25% four times in five, though small ones can be far off."}, "notes": ["The gradients are for atoms at rest. Vzz is the tensor's principal value of largest size. A coupling is the size of eQVzz/h, for the isotope's tabulated quadrupole moment Q (Stone, IAEA, INDC(NDS)-0833, 2021). A site's number counts its element's sites in the structure's order.", "Spin–orbit coupling is left out, which can move the gradients at and beside Hf and Sn. In our tests it moved some heavy elements' by next to nothing, and Bi's in Bi₂Se₃ by over half."], "caution": "Some of these results are doubtful; see the notes after them.", "values": {"sites": {"Hf1": {"Vzz_1e21_V_per_m2": 5.9, "asymmetry": 0.47, "Vzz_axis": "along c", "isotope": "177Hf", "quadrupole_coupling_size_MHz": 481, "highest_NQR_line_MHz": 101}, "Hf2": {"Vzz_1e21_V_per_m2": 11.3, "asymmetry": 0.34, "Vzz_axis": "at right angles to c", "isotope": "177Hf", "quadrupole_coupling_size_MHz": 923, "highest_NQR_line_MHz": 196}, "Sn": {"Vzz_1e21_V_per_m2": 10.0, "asymmetry": 0.0}, "Si": {"Vzz_1e21_V_per_m2": -2.66, "asymmetry": 0.0}}}, "structure": {"cell": {"a": 7.559, "c": 3.808}, "sites": [["Hf", "3f", 0.2434, 0, 0], ["Hf", "3g", 0.6095, 0, 0.5], ["Sn", "2c", "1/3", "2/3", 0], ["Si", "1b", 0, 0, 0.5]], "relaxed_in": "r²SCAN", "starting_structure": "a guess, made by putting other elements into another crystal's structure, and relaxing or resizing it with learned potentials"}, "ground_state": {"method": "r²SCAN", "program": "dft", "energy_above_hull_meV_per_atom": 0, "magnetic_order": "none"}, "notes_on_the_results": {"notes": ["At Sn and Si, a coarser mesh of k-points may change the gradient by up to a quarter, or by 0.04 × 10²¹ V/m² where it is small."]}, "run_times": {"this_property": ["r²SCAN single point with electric field gradients (9 atoms, 2,662 k-points): 28 s on 16 vCPUs (AMD EPYC).", "r²SCAN single point with electric field gradients (9 atoms, 1,377 k-points): 58 s on 4 vCPUs (AMD EPYC).", "Together these used 11 vCPU-minutes."]}}